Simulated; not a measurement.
{"formula": "Ba2Cr2OSe2F2", "space_group": "I4/mmm", "property": "optical response and colour of a metal", "method": {"name": "r²SCAN", "program": "dft", "known_error": "In our tests on 21 metals, its reflectance near 633 nm missed the measured one by 4 percentage points in the median, but by 19 to 28 in copper, TiN and AuAl₂, and in an earlier test by 38 in VN."}, "notes": ["The spectrum is that of independent particles, without local fields or spin–orbit coupling. The free electrons' damping isn't calculated, but taken as 0.1 eV. The transitions between bands are smeared by 0.1 eV, and their lifetimes, which would smooth peaks and dips, are left out.", "A reflectance is a flat surface's at normal incidence, and the colour is that of its mirror reflection in daylight. They and ε are means over polarisations. The film is free-standing and has that mean ε, and the sunlight is AM1.5G. The sphere is far smaller than the wavelength, and a value for a range is a mean over photon energy. The dip is the lowest clear local minimum from 390 to 750 nm, and its place is only rough.", "These are the figures of the magnetic order that is given, and can change much with that order. The plasma energy and colour can be far off if the moments are false.", "The remaining notes are on the crystal's structure and ground state.", "Without a U, r²SCAN can turn an insulating oxide or halide with moments into a metal.", "r²SCAN can give a metal moments that are too large, or that the real one lacks, and can choose the wrong order.", "r²SCAN puts the magnetic metals Cr, Fe and Co too low in energy beside many of their compounds, so this crystal's energy above the hull may be too high."], "caution": "Some of these results are doubtful; see the notes after them.", "structure": {"cell": {"a": 4.17, "c": 20.024}, "sites": [["Ba", "4e", 0, 0, 0.1705], ["Cr", "4c", 0, 0.5, 0], ["O", "2a", 0, 0, 0], ["Se", "4e", 0, 0, 0.4099], ["F", "4d", 0, 0.5, 0.25]], "relaxed_in": "r²SCAN", "starting_structure": "a calculated one from the Open Quantum Materials Database"}, "values": {"unscreened_plasma_energy_of_free_electrons_eV": null, "polarisation_of_plasmon_and_onset": "none, as they are those of the mean ε", "lowest_plasmon_eV": null, "interband_onset_eV": 1.85, "reflectance_percent": {"450 nm": 19, "550 nm": 23, "633 nm": 22, "650 nm": 21}, "permittivity_at_633_nm": {"ε1": 7.3, "ε2": 1.2}, "dip_in_reflectance": {"wavelength_nm": 440, "reflectance_percent": 18}, "interband_ε2": {"0.5 eV": 0.02, "0.75 eV": 0.05, "1 eV": 0.04, "1.25 eV": 0.06, "1.5 eV": 0.18, "2 eV": 1.2, "3 eV": 1.8, "5 eV": 6.0}, "colour_CIELAB": {"L*": 55, "a*": -5, "b*": 5, "C*": 7}, "sunlight_absorbed_by_an_opaque_piece_percent": 80, "daylight_through_a_10_nm_film_percent": 73, "width_of_hyperbolic_range_eV": 0.0, "absorption_of_a_small_sphere_in_water_um2_per_um3": {"400 to 700 nm": 5.4, "700 to 1350 nm": 0.28}, "mean_interband_ε2_from_800_to_2500_nm": 0.07}, "ground_state": {"method": "r²SCAN", "program": "dft", "energy_above_hull_meV_per_atom": 52, "magnetic_order": "antiferromagnetic"}, "notes_on_the_results": {"notes": ["In this method it is a semimetal, whose few free carriers depend on how the Fermi level is smeared. Their plasma energy comes out about 0.4 eV (0.5 across c and 0.0 along c), which is too rough to count as a value, and the plasmon gets none either.", "Up to 8 eV, the mean ε₂ of the transitions between bands has local peaks of 3.8 at 2.6 eV, 3.6 at 3.6 eV, 6.0 at 5.0 eV and 5.4 at 6.6 eV. It first reaches 1 at 1.85 eV.", "At 633 nm, depending on the polarisation, it reflects 22% across c and 20% along c, a contrast of 2 points.", "Between 0.5 and 5 eV, a small sphere of it in water absorbs with its most prominent peak at 2.68 eV, where its cross-section for each volume is 11 μm² per μm³ and ε is 4.9 + 4.1i for the polarisation that absorbs most. By 5 eV that cross-section has risen further, to 29. The sphere's plasmon needs ε₁ near −3.5 and a small ε₂.", "From 6.60 eV to 6.86 eV, ε₁ is negative for one polarisation and positive for another. But to count as hyperbolic it has to be larger in size than ε₂ in both, and no such range is 0.05 eV wide. Within that stretch it comes nearest at 6.72 eV, where ε is 3.3 + 5.4i across c and −0.43 + 5.1i along c."]}, "run_times": {"this_property": ["r²SCAN single point with independent-particle optics (9 atoms, 576 k-points, 71 empty bands, spin-polarised): 28 min on 16 vCPUs (AMD EPYC)."]}}